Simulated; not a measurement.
{"reaction": "ZrCl(OH)3 → Zr(OH)3 + Cl", "what": "Loss of Cl from chlorotrihydroxozirconium as a radical, in the gas", "ligands": {"OH": "hydroxo"}, "about": "Each species is calculated as one uncharged molecule in vacuum, in its lowest form found, whatever its form in a real solid, liquid or vapour. Molecules are chosen to fill series, and some have never been made.", "series": ["Loss of Cl from MCl(OH)3 as a radical, in the gas", "Loss of X from Zr(OH)3X as a radical, in the gas", "Loss of Cl from ZrClZ3 as a radical, in the gas", "Loss of Cl from ZrClₙ(OH)₄₋ₙ as a radical, in the gas"], "method": {"program": "The DFT code, in Gaussian basis sets, with all electrons and scalar relativity (X2C).", "structures": "Shapes, conformers and spins were searched with the learned potential OrbMol-v2. The lowest few of each spin were then relaxed in PBE0-D3(BJ), which also gave the harmonic vibrations. That used x2c-TZVPPall on C and H, and the energies' basis on other atoms.", "energies": "Single points on those structures, each with a search for lower electronic states, in x2c-TZVPPall (quadruple zeta from K on) with added diffuse functions, and with no counterpoise correction. Open shells are unrestricted, and so is a singlet where that lowers it. Each species has the spin that is lowest in ωB97M-V, which is the main method. ωB97M(2) is a double hybrid. Its second-order term can fail badly for a partly filled d shell, above all in the first row.", "CCSD(T)": "On restricted Hartree–Fock orbitals, in x2c-TZVPPall, plus MP2's change on going to x2c-QZVPPall with added diffuse functions. Hf to Hg instead have cc-pwCVTZ-PP and cc-pwCVQZ-PP, with core potentials. The valence is correlated, with any shells just under it, and the rest is frozen. It isn't extrapolated to a complete basis.", "thermal_terms": "An ideal gas at 1 bar, of rigid rotors with PBE0-D3(BJ)'s unscaled harmonic vibrations. The entropy of modes under about 100 cm⁻¹ is damped by Grimme's formula. Only one conformer counts, so entropies and free energies of floppy molecules are rough. All the methods share these terms, and the spin–orbit shift.", "charges_and_bond_orders": "Intrinsic charges and spin populations come from the DFT code's own form of intrinsic atomic orbitals, and bond orders are Wiberg–Mayer indices in similar orbitals.", "spin_orbit_coupling": "Its shift is that of self-consistent two-component PBE0, in a triple-zeta basis with spin–orbit core potentials on heavy atoms. A light degenerate radical has its first-order lowering instead, and a free F, Cl or Br atom has its hydride's shift plus that lowering (an atom's from the DFT code's built-in PBE atom)."}, "check_against_measurements": "This reaction counts as unchecked, as the check had too few cases like it. On 30 measured transition metals' bond enthalpies (nearly all to F, Cl or methyl, and none of them to Zr or Hf), ωB97M-V is off by a mean of 18 kJ/mol (4.8%), and passes the marks that were set beforehand.", "check_of_the_search": "Of 139 random reactions that were searched again, with 2.5 times the effort and other random starts, 0 of 263 species and 2 of 32 saddles came out over 4 kJ/mol lower. The largest fall in a barrier was 41 kJ/mol (13%). The reaction enthalpies moved by a mean of 0.1 kJ/mol (0.04%). That leaves out 1 whose repeat hadn't ended.", "products_less_reactants": {"enthalpy_at_298_K_kJ_per_mol": {"ωB97M-V": 499.0, "PBE0-D3(BJ)": 493.1, "r²SCAN-D4": 498.6, "ωB97M(2)": 493.6, "CCSD(T)": 489.9}, "agreement": "The 5 values agree on its sign. They span 9 kJ/mol, or 2% of ωB97M-V's.", "its_parts_kJ_per_mol": {"ωB97M-V electronic energy": 504.2, "spin–orbit shift": -3.7, "PBE0-D3(BJ) zero-point energy": -3.7, "heating to 298 K": 2.1}, "PBE0-D3(BJ)_entropy_at_298_K_J_per_mol_K": 125, "ωB97M-V_Gibbs_energy_at_1_bar_kJ_per_mol": {"298 K": 462, "500 K": 438, "700 K": 414}, "D3(BJ)_dispersion's_part_of_PBE0's_value_kJ_per_mol": 5.6}, "the_broken_bond_in_PBE0-D3(BJ)": {"ligand": "Cl", "distances_Å": {"Zr–Cl": 2.382}, "bond_order": 0.88, "relaxed_force_constant_N_per_m": 207, "ligand's_intrinsic_charge_e": -0.45, "ligand's_Bader_charge_e": -0.69, "electronic_energy_to_part_the_unrelaxed_fragments_kJ_per_mol": 523, "their_relaxation_afterwards_kJ_per_mol": {"the rest": -25, "the ligand": 0}}, "ceilings_on_the_rate": {"method": "A rough ceiling, as no path was searched: the equilibrium constant, times the rate at which the two products would rejoin if every collision of hard spheres 5 Å across did so, and at most kT/h. A barrier to rejoining, a change of spin or the need to line up makes the real rate lower, perhaps by powers of ten. It's the forward rate alone, in the high-pressure limit, so a small molecule at a reactor's pressure can be far slower, and a surface far faster. The rates aren't checked against measurements, and an error of 10 kJ/mol changes one 8-fold at 300 °C. The methods share their entropies, whose error can be tenfold too, and isn't in the spread.", "200 °C": {"log10_of_the_rate_per_s": {"ωB97M-V": -38.8, "PBE0-D3(BJ)": -38.2, "r²SCAN-D4": -38.8, "ωB97M(2)": -38.2, "CCSD(T)": -37.8}, "spread_across_methods_in_powers_of_ten": 1.0, "in_ωB97M-V": {"set_by": "the products' parting", "ΔH_kJ_per_mol": 499, "log10_of_the_prefactor_of_exp(−ΔH/RT)_per_s": 16.2}}, "300 °C": {"log10_of_the_rate_per_s": {"ωB97M-V": -29.3, "PBE0-D3(BJ)": -28.8, "r²SCAN-D4": -29.3, "ωB97M(2)": -28.8, "CCSD(T)": -28.5}, "spread_across_methods_in_powers_of_ten": 0.8, "in_ωB97M-V": {"set_by": "the products' parting", "ΔH_kJ_per_mol": 499, "log10_of_the_prefactor_of_exp(−ΔH/RT)_per_s": 16.1}}, "400 °C": {"log10_of_the_rate_per_s": {"ωB97M-V": -22.6, "PBE0-D3(BJ)": -22.2, "r²SCAN-D4": -22.6, "ωB97M(2)": -22.2, "CCSD(T)": -21.9}, "spread_across_methods_in_powers_of_ten": 0.7, "in_ωB97M-V": {"set_by": "the products' parting", "ΔH_kJ_per_mol": 498, "log10_of_the_prefactor_of_exp(−ΔH/RT)_per_s": 16.1}}}, "species": [{"species": "ZrCl(OH)3", "name": "chlorotrihydroxozirconium", "formula": "H3ClO3Zr", "spin": "singlet", "starts_relaxed": {"by the learned potential": 32, "by DFT, until clearly higher": 3}, "in_PBE0-D3(BJ)": {"bonds_to_the_centre": [{"ligand": "Cl", "count": 1, "distances_Å": {"Zr–Cl": 2.382}, "bond_order": 0.88, "relaxed_force_constant_N_per_m": 207, "ligand's_intrinsic_charge_e": -0.45}, {"ligand": "OH", "count": 3, "distances_Å": {"Zr–O": 1.912}, "bond_order": 1.03, "relaxed_force_constant_N_per_m": 323, "ligand's_intrinsic_charge_e": -0.39}], "angles_degrees": {"Cl–Zr–O": [109], "O–Zr–O": [110]}, "centre's_charge_e": {"intrinsic": 1.61, "Bader": 2.63}, "dipole_moment_D": 3.71, "highest_filled_level_eV": -8.63, "orbital_gap_eV": 8.05, "zero_point_energy_kJ_per_mol": 99.6, "entropy_at_298_K_J_per_mol_K": 399, "strongest_harmonic_infrared_bands_[cm⁻¹,km/mol]": [[214, 174], [253, 260], [277, 230], [708, 436], [4005, 730]], "atoms_Å": "Zr 0.000 0.000 0.000; Cl 0.827 -1.803 -1.319; O 1.473 0.896 0.828; H 2.049 1.186 1.527; O -0.950 1.217 -1.129; H -1.131 2.023 -1.601; O -1.174 -0.695 1.340; H -1.989 -0.865 1.801"}}, {"species": "Zr(OH)3", "name": "trihydroxozirconium", "formula": "H3O3Zr", "spin": "doublet", "⟨S²⟩_in_ωB97M-V": 0.751, "starts_relaxed": {"by the learned potential": 32, "by DFT, until clearly higher": 5}, "in_PBE0-D3(BJ)": {"bonds_to_the_centre": [{"ligand": "OH", "count": 3, "distances_Å": {"Zr–O": 1.923}, "bond_order": 1.01, "relaxed_force_constant_N_per_m": 387, "ligand's_intrinsic_charge_e": -0.42}], "angles_degrees": {"O–Zr–O": [120]}, "centre's_charge_e": {"intrinsic": 1.25, "Bader": 2.1}, "centre's_intrinsic_spin_population": 1.04, "dipole_moment_D": 0.01, "highest_filled_level_eV": -4.51, "orbital_gap_eV": 3.31, "zero_point_energy_kJ_per_mol": 96.0, "entropy_at_298_K_J_per_mol_K": 359, "strongest_harmonic_infrared_bands_[cm⁻¹,km/mol]": [[154, 13], [233, 428], [363, 221], [696, 465], [4019, 615]], "atoms_Å": "Zr 0.000 0.000 0.000; O -0.279 -1.059 1.581; H -0.415 -1.584 2.361; O 1.182 -0.627 -1.381; H 1.764 -0.930 -2.069; O -0.905 1.685 -0.200; H -1.354 2.517 -0.297"}}, {"species": "Cl", "name": "chlorine atom", "formula": "Cl", "smiles": "[Cl]", "spin": "doublet", "⟨S²⟩_in_ωB97M-V": 0.752}], "run_times": ["search over shapes, conformers and spins, with the learned potential OrbMol-v2, 2 runs (7 to 8 atoms): 26 to 32 s each on 4 vCPUs (AMD EPYC).", "PBE0-D3(BJ) relaxations and vibrations, in the DFT code, 3 runs (1 to 8 atoms): 5 to 583 s each on 4 vCPUs (AMD EPYC, Intel Xeon).", "single points in four functionals, with PBE0's charges and bond orders, in the DFT code, 3 runs (1 to 8 atoms): 7 to 117 s each on 4 vCPUs (AMD EPYC, Intel Xeon).", "PBE0 single points without and with spin–orbit coupling, in the DFT code, 3 runs (2 to 8 atoms): 3 to 39 s each on 4 vCPUs (AMD EPYC).", "CCSD(T) in a triple-zeta basis, and MP2 in a quadruple-zeta one, in the DFT code (8 atoms): 47 s on 16 vCPUs (AMD EPYC).", "CCSD(T) in a triple-zeta basis, and MP2 in a quadruple-zeta one, in the DFT code (7 atoms): 132 s on 8 vCPUs (AMD EPYC).", "CCSD(T) in a triple-zeta basis, and MP2 in a quadruple-zeta one, in the DFT code (1 atoms): 4 s on 4 vCPUs (AMD EPYC).", "PBE0-D3(BJ) single points of the two unrelaxed fragments, in the DFT code (7 atoms): 10 s on 4 vCPUs (AMD EPYC)."]}